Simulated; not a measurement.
{"series": "Capture at the (+2/+1) level of O_i in α-Al₂O₃, alone and with a neighbouring defect", "what_changes": "the neighbour", "about": "These values are gathered from the members' own records, and the series may have further members that aren't given here. A pair of members is compared in the methods that have both. The methods disagree on it if two put it in opposite orders, each by more than any stated margin, and it's otherwise too close to tell if one is within that margin. Signs are counted likewise. A percentage is null where the mean size is within the margin. Agreement between methods doesn't show that they're right.", "quantities": [{"quantity": "the level above the valence band, in eV", "methods_and_checks": ["DFT, in supercells of 120 to 224 sites, with the screened hybrid HSE06, r²SCAN with 1/ε∞ of exact exchange (DD-r²SCAN), the middle-range hybrid HISS and plain r²SCAN. Each has its own band edges and its own curves, along the line between the two charges' minima. A small v is a vacancy. HSE06's levels passed their lab check, missing 55 measured ones, mostly in Si, Ge and GaN, by 0.13 eV on average (10% of the gap), while HISS's and r²SCAN's failed it. HSE06's differences within a host missed by 0.14 eV, nearly their own mean size, its only three in oxides were about 0.4 eV too shallow, and no gate oxide or silicon nitride was checked."], "members": [{"member": "O_i", "note": "Its own record has further notes. It's outside the gap in r²SCAN.", "HSE06": 0.12, "DD-r²SCAN": 1.07, "HISS": 0.53, "r²SCAN": -0.34}, {"member": "C_Al–O_i", "HSE06": 1.58, "DD-r²SCAN": 2.68, "HISS": 2.14, "r²SCAN": 0.87}, {"member": "O_i–O_i", "note": "Its own record has further notes.", "HSE06": 0.97, "DD-r²SCAN": 2.04, "HISS": 1.5, "r²SCAN": 0.3}, {"member": "F_O–O_i", "HSE06": 0.88, "DD-r²SCAN": 1.94, "HISS": 1.38, "r²SCAN": 0.25}, {"member": "Si_Al–O_i", "note": "Its own record has further notes.", "HSE06": 0.76, "DD-r²SCAN": 1.68, "HISS": 1.17, "r²SCAN": 0.16}, {"member": "Cl_O–O_i", "note": "Its own record has further notes. The search for starts, in HSE06 or r²SCAN, met a state well under its own lowest Cl_O–O_i(+2), at this charge or another, in which the host had rearranged further or another defect had formed. That state wasn't taken as a start.", "HSE06": 0.89, "DD-r²SCAN": 1.84, "HISS": 1.33, "r²SCAN": 0.25}, {"member": "Ga_Al–O_i", "note": "Its own record has further notes. It's outside the gap in r²SCAN.", "HSE06": 0.18, "DD-r²SCAN": 1.33, "HISS": 0.77, "r²SCAN": -0.46}, {"member": "La_Al–O_i", "note": "Its own record has further notes. It's outside the gap in r²SCAN.", "HSE06": 0.45, "DD-r²SCAN": 1.43, "HISS": 0.89, "r²SCAN": -0.13}], "agreement": {"margin": 0.03, "all methods": {"on_each_member's_sign": {"agree": 5, "disagree": 3}, "on_each_pair's_order": {"agree": 26, "disagree": 1, "too_close_to_tell": 1}}, "DD-r²SCAN against HSE06": {"on_each_member's_sign": {"agree": 8, "disagree": 0}, "on_each_pair's_order": {"agree": 27, "disagree": 0, "too_close_to_tell": 1}, "mean_difference": 1.02, "mean_absolute_difference_as_percent_of_the_mean_size": 140.3, "mean_absolute_difference_in_changes_between_members_as_percent_of_their_mean_size": 17.9}, "HISS against HSE06": {"on_each_member's_sign": {"agree": 8, "disagree": 0}, "on_each_pair's_order": {"agree": 27, "disagree": 0, "too_close_to_tell": 1}, "mean_difference": 0.485, "mean_absolute_difference_as_percent_of_the_mean_size": 66.6, "mean_absolute_difference_in_changes_between_members_as_percent_of_their_mean_size": 15.0}, "r²SCAN against HSE06": {"on_each_member's_sign": {"agree": 5, "disagree": 3}, "on_each_pair's_order": {"agree": 26, "disagree": 1, "too_close_to_tell": 1}, "mean_difference": -0.616, "mean_absolute_difference_as_percent_of_the_mean_size": 84.6, "mean_absolute_difference_in_changes_between_members_as_percent_of_their_mean_size": 14.9}}}, {"quantity": "the mean of the two charges' relaxation energies, in eV", "methods_and_checks": ["DFT, in supercells of 120 to 224 sites, with the screened hybrid HSE06, r²SCAN with 1/ε∞ of exact exchange (DD-r²SCAN), the middle-range hybrid HISS and plain r²SCAN. Each has its own band edges and its own curves, along the line between the two charges' minima. A small v is a vacancy. These missed their lab check: 20 in HSE06, mostly in GaN, were too large by 0.17 eV on average (53% of their mean), as an offset and not a factor, though changes within a host were good to 28%."], "members": [{"member": "O_i", "note": "Its own record has further notes. HSE06's, HISS's and r²SCAN's rest on an extended curve.", "HSE06": 1.34, "DD-r²SCAN": 1.71, "HISS": 1.78}, {"member": "C_Al–O_i", "HSE06": 1.43, "DD-r²SCAN": 1.6, "HISS": 1.61, "r²SCAN": 1.23}, {"member": "O_i–O_i", "note": "Its own record has further notes. r²SCAN's rests on an extended curve.", "HSE06": 1.62, "DD-r²SCAN": 1.91, "HISS": 1.88, "r²SCAN": 1.33}, {"member": "F_O–O_i", "note": "HSE06's and r²SCAN's rest on an extended curve.", "HSE06": 1.77, "DD-r²SCAN": 1.99, "HISS": 1.96, "r²SCAN": 1.58}, {"member": "Si_Al–O_i", "note": "Its own record has further notes. r²SCAN's rests on an extended curve.", "HSE06": 1.39, "DD-r²SCAN": 1.57, "HISS": 1.59, "r²SCAN": 1.18}, {"member": "Cl_O–O_i", "note": "Its own record has further notes. r²SCAN's rests on an extended curve.", "HSE06": 1.51, "DD-r²SCAN": 1.73, "HISS": 1.73, "r²SCAN": 1.36}, {"member": "Ga_Al–O_i", "note": "Its own record has further notes. HSE06's, HISS's and r²SCAN's rest on an extended curve.", "DD-r²SCAN": 2.03, "HISS": 2.3}, {"member": "La_Al–O_i", "note": "Its own record has further notes. r²SCAN's rests on an extended curve.", "HSE06": 1.31, "DD-r²SCAN": 1.69, "HISS": 1.67, "r²SCAN": 0.85}]}, {"quantity": "the classical barrier to capturing a hole, in eV, where the level is in the gap and the curves give one under 2.5", "methods_and_checks": ["DFT, in supercells of 120 to 224 sites, with the screened hybrid HSE06, r²SCAN with 1/ε∞ of exact exchange (DD-r²SCAN), the middle-range hybrid HISS and plain r²SCAN. Each has its own band edges and its own curves, along the line between the two charges' minima. A small v is a vacancy. These missed their lab check: half of 16 in HSE06 were 0.12 to 2.3 eV where the measured activation energy is under 0.09, so a high one doesn't show that the real capture is slow."], "members": [{"member": "O_i", "note": "Its own record has further notes. DD-r²SCAN's rests on an extended curve.", "DD-r²SCAN": 0.06}, {"member": "C_Al–O_i", "note": "HSE06's rests on an extended curve.", "HSE06": 0.01, "HISS": 0.06, "r²SCAN": 0.02}, {"member": "O_i–O_i", "note": "Its own record has further notes. HSE06's, DD-r²SCAN's, HISS's and r²SCAN's rest on an extended curve.", "HSE06": 0.09, "DD-r²SCAN": 0.0, "HISS": 0.04}, {"member": "F_O–O_i", "note": "DD-r²SCAN's, HISS's and r²SCAN's rest on an extended curve.", "DD-r²SCAN": 0.0, "HISS": 0.07}, {"member": "Si_Al–O_i", "note": "Its own record has further notes. DD-r²SCAN's and r²SCAN's rest on an extended curve.", "HSE06": 0.07, "DD-r²SCAN": 0.0, "HISS": 0.03}, {"member": "Cl_O–O_i", "note": "Its own record has further notes. HSE06's, DD-r²SCAN's, HISS's and r²SCAN's rest on an extended curve.", "DD-r²SCAN": 0.0, "HISS": 0.04}, {"member": "Ga_Al–O_i", "note": "Its own record has further notes. HSE06's, DD-r²SCAN's and HISS's rest on an extended curve."}, {"member": "La_Al–O_i", "note": "Its own record has further notes. DD-r²SCAN's and HISS's rest on an extended curve.", "DD-r²SCAN": 0.0, "HISS": 0.09}]}]}